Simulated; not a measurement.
{"formula": "YTeO3(NO3)", "space_group": "Cmce", "property": "Seebeck coefficient against doping and temperature", "of": {"carriers": "electrons"}, "method": {"name": "Boltzmann equation at a constant relaxation time, on r²SCAN's bands with spin–orbit coupling and without rVV10", "program": "The DFT code and BoltzTraP2 26.3.1", "known_error": "In our only tests with gaps over 1 eV in r²SCAN, on three oxides and TiCoSb, whose gaps reach 2.2 eV, it fell short of all 14 measured coefficients, typically by a third. Our checks add no k-points between the lines that a note describes, so a value can occasionally be off by several times what they show, above all where many bands cross near an edge, as in a supercell."}, "notes": ["Each mass is that of one parabolic band with as many electrons and the same conductivity or Seebeck coefficient.", "The values without an axis are for grains of all orientations side by side.", "While one sign of carrier conducts, the coefficient depends on how the relaxation time changes with energy, and not on its length. The second set of values has scattering in proportion to the density of states, which in doped crystals missed measurements by more, nearly always falling short, and sometimes had the wrong sign.", "Doping only moves the Fermi level in the static crystal's bands, which is crude at 10²¹ per cm³. Phonon drag and polarons are left out, and whether the crystal can be so doped or so heated isn't calculated.", "The remaining notes are on the crystal's structure and ground state.", "The gap in r²SCAN+rVV10 is typically 20 to 30% too narrow, by our tests."], "caution": "Some of these results are doubtful; see the notes after them.", "values": {"net_doping_per_cm3": [1e+18, 1e+19, 1e+20, 1e+21], "seebeck_coefficient_microvolt_per_K": {"300 K": [-744, -546, -349, -159], "600 K": [-796, -597, -399, -199], "900 K": [-817, -619, -420, -220]}, "seebeck_coefficient_with_scattering_by_density_of_states_microvolt_per_K": {"300 K": [-679, -481, -286, -123], "600 K": [-786, -588, -390, -201], "900 K": [-824, -625, -427, -230]}, "seebeck_coefficient_by_axis_microvolt_per_K": {"a": {"300 K": [-720, -522, -325, -135], "600 K": [-783, -585, -386, -189], "900 K": [-814, -616, -417, -218]}, "b": {"300 K": [-765, -567, -371, -187], "600 K": [-813, -614, -416, -215], "900 K": [-826, -627, -429, -227]}, "c": {"300 K": [-747, -549, -352, -156], "600 K": [-791, -592, -394, -193], "900 K": [-813, -615, -416, -215]}}, "conductivity_over_relaxation_time_1e18_per_ohm_m_s": {"300 K": [0.0025, 0.025, 0.24, 2.1], "600 K": [0.0015, 0.015, 0.15, 1.4], "900 K": [0.0011, 0.011, 0.11, 1.0]}, "conductivity_over_relaxation_time_by_axis_1e18_per_ohm_m_s": {"a": {"300 K": [0.002, 0.02, 0.19, 1.5], "600 K": [0.001, 0.01, 0.1, 0.89], "900 K": [0.00074, 0.0074, 0.073, 0.67]}, "b": {"300 K": [0.0018, 0.018, 0.18, 1.6], "600 K": [0.0013, 0.013, 0.13, 1.3], "900 K": [0.001, 0.01, 0.1, 0.99]}, "c": {"300 K": [0.0036, 0.036, 0.35, 3.1], "600 K": [0.0022, 0.022, 0.21, 1.9], "900 K": [0.0016, 0.016, 0.16, 1.4]}}, "fermi_level_above_the_conduction_band_bottom_eV": {"300 K": [-0.17, -0.1, -0.04, 0.02], "600 K": [-0.39, -0.27, -0.15, -0.02], "900 K": [-0.62, -0.45, -0.27, -0.08]}, "conductivity_mass_in_electron_masses": {"300 K": [11, 11, 12, 14], "600 K": [19, 19, 19, 21], "900 K": [25, 25, 25, 27]}, "seebeck_mass_in_electron_masses": {"300 K": [7.0, 7.0, 7.0, 6.7], "600 K": [5.2, 5.2, 5.1, 4.7], "900 K": [4.1, 4.1, 4.1, 3.8]}, "highest_power_factor_over_relaxation_time_1e10_W_per_m_K2_s": {"300 K": 5.4, "600 K": 5.4, "900 K": 5.0}, "doping_at_that_power_factor_per_cm3": {"300 K": 8e+20, "600 K": 1e+21, "900 K": 1e+21}, "seebeck_coefficient_at_that_power_factor_microvolt_per_K": {"300 K": -181, "600 K": -199, "900 K": -220}, "gap_of_these_bands_eV": 3.15}, "structure": {"cell": {"a": 7.671, "b": 15.312, "c": 8.726}, "sites": [["Y", "8f", 0, 0.227, 0.0066], ["N", "8f", 0, 0.1015, 0.2616], ["Te", "8e", 0.25, 0.3952, 0.25], ["O", "8f", 0, 0.053, 0.3714], ["O", "8f", 0, 0.0761, 0.1249], ["O", "8f", 0, 0.1335, 0.8044], ["O", "8f", 0, 0.1859, 0.2783], ["O", "16g", 0.219, 0.1817, 0.5819]], "relaxed_in": "r²SCAN+rVV10", "starting_structure": "a calculated one from the Open Quantum Materials Database"}, "ground_state": {"method": "r²SCAN+rVV10", "program": "dft", "energy_above_hull_meV_per_atom": 20, "magnetic_order": "none"}, "notes_on_the_results": {"notes": ["The electrons are so heavy that they may hop rather than move in bands, which the calculation assumes.", "The bands have a gap of 3.15 eV, against a gap of 3.15 eV without spin–orbit coupling.", "Within 0.3 eV of their bottom, the conduction bands have minima at the zone-boundary point k = (0, 1, 0) (one valley), at the zone-boundary point k = (0, 1, 0) (one valley, 0.03 eV higher), at the zone-boundary point k = (0, 0, 0.5) (one valley, 0.08 eV higher), at a point near k = (0.13, 1, 0.33) (one valley, 0.18 eV higher) and further off at other points. Here k is in the reciprocal axes of the conventional cell. Valleys with a barrier of under 15 meV between them count as one. Where two bands cross, the interpolation can make the crossing look like a valley.", "The sums count the calculated bands' states within 1.2 eV of the band edges, with BoltzTraP2's limit on the Fermi function's argument (fd._FD_XMAX) set to 60. For the second set, our script finds the mean squared velocity at each energy in bins of 0.005 meV, on up to eight randomly shifted k-meshes.", "BoltzTraP2 interpolated the bands from 147 k-points that symmetry leaves distinct, and misses further points near the edges by about 1 meV. The crystal's lattice planes lie up to 8.7 Å apart, so each k-point near a band edge was put on a line of 12 across the zone, at right angles to those planes. As a check, the sums were repeated with lines of half as many, and with a Fourier series that is smoother from one line to the next, each time with other random shifts. That changes the given tables of Seebeck coefficients and conductivities by 3% or less, with a coefficient's size taken as at least 86 μV/K and at most 500.", "The highest power factor is sought among the dopings of 10¹⁷ to 10²¹ per cm³ that give the coefficient the carriers' own sign, and leave the Fermi level within 0.5 eV of the gap. At 600 and 900 K it is still rising at one of those limits."]}, "run_times": {"this_property": ["r²SCAN single point (36 atoms, 3×3×3 k-mesh): 18 s on 4 vCPUs (AMD EPYC).", "r²SCAN single point (36 atoms, 90 k-points): 21 s on 16 vCPUs (AMD EPYC).", "r²SCAN single point with band energies (36 atoms, 3×3×3 k-mesh, bands at 50 k-points): 17 s on 16 vCPUs (AMD EPYC).", "r²SCAN single point with band energies (36 atoms, 3×3×3 k-mesh, bands at 4 k-points): 17 s on 4 vCPUs (AMD EPYC).", "r²SCAN+SOC single point with band energies, 2 runs (36 atoms, 3×3×3 k-mesh): 47 s (bands at 24 k-points) and 79 s (bands at 38 k-points) on 16 vCPUs (Intel Xeon).", "r²SCAN+SOC single point with band energies (36 atoms, 3×3×3 k-mesh, bands at 115 k-points): 4.2 min on 16 vCPUs (Intel Xeon).", "BoltzTraP2, band interpolation and Boltzmann transport, 3 runs (36 atoms, 16 bands): from 13 s to 18 s (both of those: 147 irreducible k-points) on 4 vCPUs (Intel Xeon), summing to 47 s.", "BoltzTraP2, band interpolation and search for valleys (36 atoms, 16 bands, 38 irreducible k-points): 1 s on 4 vCPUs (AMD EPYC).", "Together these used 2.0 vCPU-hours."]}}